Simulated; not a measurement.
{"formula": "Nb2V4C3S3", "space_group": "C2/c", "property": "magnetic ground state among collinear orders", "method": {"name": "r²SCAN", "program": "dft", "known_error": "On metals of V to Ni other than oxides and halides in our tests, it told rightly whether a magnet has a net moment or is an antiferromagnet in 82 of 96, made strong magnets' net moments 14% too large on average, and gave moments to 13 of 22 that have no magnetic order. Its competing phases and elements may have used any of our builds. Put on one zero, their energies agreed within 0.13 meV per atom in nine of ten, but about one magnetic run in fifty ended in another state."}, "notes": ["The moments are spins alone, and a site's is that within a sphere whose radius is about 0.4 of its atom's shortest bond.", "A label such as V1 counts that element's sites, in the structure's order.", "Plain r²SCAN's moments in the antiferromagnetic metals that we tested were about right where the measured ones are large, but 1 to 2 μB too high where those are about 2 μB or less. Plain r²SCAN also gives moments, small or large, to many metals that have no magnetic order."], "caution": "Some of these results are doubtful; see the notes after them.", "structure": {"cell": {"a": 9.619, "b": 5.516, "c": 11.561, "beta": 106.02}, "sites": [["Nb", "8f", 0.0489, 0.0814, 0.9011], ["V", "8f", 0.116, 0.4175, 0.091], ["V", "8f", 0.2231, 0.4157, 0.4069], ["C", "4c", 0.25, 0.25, 0], ["C", "8f", 0.0845, 0.2659, 0.4972], ["S", "4e", 0, 0.5681, 0.25], ["S", "8f", 0.1752, 0.0906, 0.2511]], "relaxed_in": "r²SCAN", "starting_structure": "a calculated one from the Open Quantum Materials Database"}, "values": {"magnetic_order": "antiferromagnetic", "kind_of_order_is_decided_in_this_method": true, "net_moment_μB_per_formula_unit": 0.0, "site_moments_μB": {"V1": [0.76, -0.76], "V2": [0.9, -0.9], "C2": [0.04, -0.04]}, "list_of_orders": [{"order": "the ground state's order (spins opposed in all of the V2–V2 pairs at 2.73 Å, none of the V1–V1 pairs at 2.73 Å, none of the V1–V2 pairs at 2.74 Å, none at 3.52 Å, all of the V2–V2 pairs at 4.73 Å, 2/3 of the V1–V1 pairs at 4.76 Å and none of the V2–V2 pairs at 4.79 Å)", "energy_meV_per_magnetic_atom": -14.5}, {"order": "spins opposed in all of the V2–V2 pairs at 2.73 Å, all of the V1–V1 pairs at 2.73 Å, all of the V1–V2 pairs at 2.74 Å, none at 3.52 Å, none of the V2–V2 pairs at 4.73 Å, none of the V1–V1 pairs at 4.76 Å and none of the V2–V2 pairs at 4.79 Å", "energy_meV_per_magnetic_atom": -12.5}, {"order": "spins opposed in all of the V2–V2 pairs at 2.73 Å, all of the V1–V1 pairs at 2.73 Å, all of the V1–V2 pairs at 2.74 Å, all at 3.52 Å, all of the V2–V2 pairs at 4.73 Å, all of the V1–V1 pairs at 4.76 Å and all of the V2–V2 pairs at 4.79 Å", "energy_meV_per_magnetic_atom": -1.9}, {"order": "parallel spins (0.6 μB on V)", "energy_meV_per_magnetic_atom": 0}]}, "ground_state": {"method": "r²SCAN", "program": "dft", "energy_above_hull_meV_per_atom": 114}, "notes_on_the_results": {"notes": ["By their coarse meshes of k-points, the list's energies can be several meV off.", "Spins are opposed in all of the V2–V2 pairs at 2.76 Å and in none of the V1–V1 pairs at 2.76 Å. The spins form (010) layers 0.9 to 1.8 Å apart, two up and two down. The pairs that S bridges at over 140° are V–S–V at 4.70 Å (141°) and 4.75 Å (141°), all opposed; and V–S–V at 4.80 Å (141 to 142°), all parallel.", "This is the lowest state found from 54 collinear starts. The list's distances and energies, per V, are from rougher runs with fewer k-points, on the structure relaxed from parallel spins. With the two compared states relaxed and with the full k-points, this state lies 21 meV per V below parallel spins. The list leaves out further states, from −0.6 up."]}}